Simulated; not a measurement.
{"formula": "Sr2La4Mg2RuO12", "space_group": "I4/mmm", "property": "orbital make-up of the electronic states", "method": {"name": "r²SCAN, with Löwdin's projections of the states", "program": "our DFT code", "known_error": "In our tests on 61 crystals, our DFT code and VASP agreed within 0.05 eV on a centre and 1 point on a share nine times in ten, but another choice of orbitals often changes a share by 10 to 60% of itself, and typically moves a centre by 0.1 eV, or by 0.3 for an early metal's d and 0.7 for a metal's p."}, "notes": ["Our DFT code projects the states on free atoms' orbitals, made orthogonal by Löwdin's method, and our own script averages over energy, so counts and shares are approximate.", "A shell's centre is the mean energy of the middle 80% of its filled states, over all its element's atoms, and its marks are the means around their 10% and 90% points. Its count includes its share of the bonds, so a formally empty shell has one too.", "What a shell has below the lowest energy that is counted, as in the 2s bands of N, O and F, is left out, so its count can be short.", "Energies are from the Fermi level, and states are counted down to −12 eV. A shell may have gaps between its marks, so its centre is a mean and needn't be a level. Weight in a distant band can pull a mark far out, and the centre too.", "Densities of states are of both spins, and are converged to about 5%, except beside narrow peaks and in dips. Those at the Fermi level are averaged over about 0.1 eV, so beside a steep edge they take in its tail.", "The rest of the states lies in shells that aren't named, such as most elements' outer s, or in no orbital, as between the atoms. Most metals' empty p shells aren't projected on, so their neighbours' counts and shares take in part of that weight.", "The empty d shell of Sr is projected on for the shares, and not for the counts.", "The d shells of Sr and La are wide enough to take in part of the neighbours' states, so their weight in the filled states and at the Fermi level can be too high.", "The f shell of La is empty in the free atom, so its count is mixed in from other states, and its weight in the filled states and at the Fermi level depends much on the projection.", "The remaining notes are on the crystal's structure and ground state.", "Without a U, r²SCAN can turn an insulating oxide or halide with moments into a metal.", "r²SCAN can give a metal moments that are too large, or that the real one lacks, and can choose the wrong order."], "caution": "The crystal's structure or ground state is in some doubt; see the notes after the results.", "values": {"filled_shells": {"La 5d": {"electrons_per_atom": 1.2, "centre_eV": -3.08, "lower_mark_eV": -4.3, "upper_mark_eV": -2.1}, "La 4f": {"electrons_per_atom": 0.2, "centre_eV": -2.3, "lower_mark_eV": -3.8, "upper_mark_eV": -1.4}, "Ru 4d": {"electrons_per_atom": 5.9, "centre_eV": -3.96, "lower_mark_eV": -7.3, "upper_mark_eV": -0.4}, "O 2p": {"electrons_per_atom": 5.0, "centre_eV": -2.83, "lower_mark_eV": -5.2, "upper_mark_eV": -1.4}}, "states_at_the_fermi_level_per_eV_per_atom": 0.063, "mean_states_per_eV_per_atom_in_ranges_from_the_fermi_level": {"−1.5 to 0 eV": 0.31, "−0.3 to 0 eV": 0.1, "0 to 0.3 eV": 0.057, "0 to 1.5 eV": 0.073}, "shares_at_the_fermi_level_percent": {"Ru 4d": 65, "O 2p": 29, "Sr 4d": 3, "La 5d": 1, "the rest": 2}, "states_at_the_fermi_level_per_eV_per_atom_of_its_element": {"Sr 4d": 0.019, "La 5d": 0.003, "La 4f": 0.001, "Ru 4d": 0.86, "O 2p": 0.032}}, "structure": {"cell": {"a": 3.88, "c": 37.847}, "sites": [["Sr", "4e", 0, 0, 0.4518], ["La", "4e", 0, 0, 0.1212], ["La", "4e", 0, 0, 0.2125], ["Mg", "4e", 0, 0, 0.3335], ["Ru", "2a", 0, 0, 0], ["O", "4c", 0, 0.5, 0], ["O", "4e", 0, 0, 0.055], ["O", "4e", 0, 0, 0.2741], ["O", "4e", 0, 0, 0.3899], ["O", "8g", 0, 0.5, 0.1669]], "relaxed_in": "r²SCAN", "starting_structure": "a calculated one from the Alexandria database"}, "ground_state": {"method": "r²SCAN", "program": "our DFT code", "energy_above_hull_meV_per_atom": 51, "magnetic_order": "ferromagnetic", "kind_of_order_is_decided_in_this_method": false}, "notes_on_the_results": {"notes": ["Within 1.5 eV of the Fermi level the density of states, per eV and atom and averaged over about 0.1 eV, is highest (0.79) at −1.35 eV. Within 1.5 eV of the Fermi level it is lowest (0.041) at the upper end of that range.", "The remaining notes are on the crystal's structure and ground state.", "Another structure of this formula, one from the Materials Project in space group P4/nmm, lies 9 meV per atom below the crystal.", "The magnetic order is undecided, since the lowest states are too close to rank with confidence.", "The Ru ions lie on a symmetry axis and, by a rough count from the net moment, may have their d level partly filled, and no run started from a Jahn–Teller distortion that alternates from ion to ion. So r²SCAN could have missed a gap that needs such a distortion, or an order of the orbitals or charges.", "The ground state leaves out spin–orbit coupling, which is strong on Ru, and can change or remove the moments, and with them the order and any gap."]}, "run_times": {"this_property": ["Our DFT code, r²SCAN single point with density of states, 2 runs (21 atoms, 9×9×9 k-mesh, 17×17×17 k-mesh for the density of states, spin-polarised): 4.7 to 7.3 min each on 16 vCPUs (Intel Xeon).", "Of these, the runs added for the analysis of the shells (methods run: r²SCAN) used 1.9 vCPU-hours.", "Of these, the runs added for the analysis of the Fermi level (methods run: r²SCAN) used 74 vCPU-minutes.", "A calculation may also rest on runs that weren't added for it."]}}